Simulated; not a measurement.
{"formula": "InBi", "space_group": "Fm-3m", "property": "orbital make-up of the electronic states", "method": {"name": "r²SCAN+rVV10, with Löwdin's projections of the states", "program": "our DFT code", "known_error": "In our tests on 61 crystals, our DFT code and VASP agreed within 0.05 eV on a centre and 1 point on a share nine times in ten, but another choice of orbitals often changes a share by 10 to 60% of itself, and typically moves a centre by 0.1 eV, or by 0.3 for an early metal's d and 0.7 for a metal's p."}, "notes": ["Our DFT code projects the states on free atoms' orbitals, made orthogonal by Löwdin's method, and our own script averages over energy, so counts and shares are approximate.", "A shell's centre is the mean energy of the middle 80% of its filled states, over all its element's atoms, and its marks are the means around their 10% and 90% points. Its count includes its share of the bonds, so a formally empty shell has one too.", "Energies are from the Fermi level, and states are counted down to −17 eV. A shell may have gaps between its marks, so its centre is a mean and needn't be a level. Weight in a distant band can pull a mark far out, and the centre too.", "Densities of states are of both spins, and are converged to about 5%, except beside narrow peaks and in dips. Those at the Fermi level are averaged over about 0.1 eV, so beside a steep edge they take in its tail.", "The rest of the states lies in shells that aren't named, such as most elements' outer s, or in no orbital, as between the atoms.", "These states are calculated without spin–orbit coupling, which would split Bi 6p and In 5p."], "caution": "The crystal's structure or ground state is in some doubt; see the notes after the results.", "values": {"filled_shells": {"In 5s": {"electrons_per_atom": 1.3, "centre_eV": -5.0, "lower_mark_eV": -8.4, "upper_mark_eV": -1.6}, "In 5p": {"electrons_per_atom": 1.7, "centre_eV": null, "lower_mark_eV": null, "upper_mark_eV": -0.6}, "Bi 6s": {"electrons_per_atom": 1.7, "centre_eV": -10.74, "lower_mark_eV": -11.9, "upper_mark_eV": -6.1}, "Bi 6p": {"electrons_per_atom": 3.2, "centre_eV": -2.58, "lower_mark_eV": -5.8, "upper_mark_eV": -0.4}}, "states_at_the_fermi_level_per_eV_per_atom": 0.61, "mean_states_per_eV_per_atom_in_ranges_from_the_fermi_level": {"−1.5 to 0 eV": 0.59, "−0.3 to 0 eV": 0.59, "0 to 0.3 eV": 0.59, "0 to 1.5 eV": 0.4}, "shares_at_the_fermi_level_percent": {"Bi 6p": 64, "In 5p": 23, "In 5s": 9, "Bi 6s": 2, "the rest": 2}, "states_at_the_fermi_level_per_eV_per_atom_of_its_element": {"In 5s": 0.11, "In 5p": 0.28, "Bi 6s": 0.029, "Bi 6p": 0.79}}, "structure": {"cell": {"a": 6.219}, "sites": [["In", "4a", 0, 0, 0], ["Bi", "4b", 0.5, 0.5, 0.5]], "relaxed_in": "r²SCAN+rVV10", "starting_structure": "a calculated one from the Alexandria database"}, "ground_state": {"method": "r²SCAN+rVV10", "program": "our DFT code", "energy_above_hull_meV_per_atom": 60, "magnetic_order": "none"}, "notes_on_the_results": {"notes": ["Part of In 5p lies far down, among the s bands, which pull its lower mark down to −11.2 eV, and can pull its centre too, which comes out at −3.71 eV, so neither is given as a value.", "Within 1.5 eV of the Fermi level the density of states, per eV and atom and averaged over about 0.1 eV, is highest (0.61) at the Fermi level. Within 1.5 eV of the Fermi level it is lowest (0.27) at +0.75 eV.", "The remaining notes are on the crystal's structure and ground state.", "The crystal's relaxation began in space group Imm2 with 6 atoms in the primitive cell, and ended within 0.03 Å of the higher symmetry of space group Fm-3m.", "The crystal lies 60 meV per atom above another structure of this formula, one from the Materials Project in space group F-43m.", "Another structure of this formula, a measured one (COD 9008957) in space group P4/nmm, lies 47 meV per atom below the crystal.", "Spin–orbit coupling takes the ground state's density of states at the Fermi level from 0.61 to 0.46 per eV per atom."]}, "run_times": {"this_property": ["Our DFT code, r²SCAN+rVV10 single point with density of states (2 atoms, 10×10×10 k-mesh, 18×18×18 k-mesh for the density of states): 10 s on 4 vCPUs (Intel Xeon)."]}}